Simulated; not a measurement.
{"formula": "Ra2CoF6", "space_group": "I4/mmm", "property": "effective masses", "method": {"name": "r²SCAN+U without spin–orbit coupling or phonons, as the bare bands' conductivity masses, averaged over each edge's carriers at 300 K", "program": "The DFT code and BoltzTraP2 26.3.1"}, "notes": ["A carrier's mass is the harmonic mean over directions.", "The distance to the next band is the least at one k-point, among the states within 0.1 eV of the edge.", "The masses are averaged over magnetic domains.", "The moments are held in their order, which a real crystal may have lost at 300 K. Another order, even of nearly the same energy, can halve or double a heavy mass.", "Values are capped at 50 mₑ. A heavier mass is only rough, and the interpolation's noise can make it far too light.", "These masses can depend strongly on the U, and with the same U two codes differed by a quarter in one of our tests. Real carriers in such a crystal may hop as small polarons, which are left out.", "The remaining notes are on the crystal's structure and ground state.", "Nearly all the compounds of Ra from which the hull is built are copies of like elements' compounds, so a missing competing phase is likelier than usual.", "In our tests on five chlorides and bromides, the gap in r²SCAN with a U was up to 1.5 eV too narrow. We have tested no fluoride, whose gap may be several eV too narrow.", "r²SCAN+U can choose the wrong magnetic order, or give one to a crystal that really has none."], "caution": "Some of these results are doubtful; see the notes after them.", "values": {"electron_mass_mₑ": "over 50", "electron_masses_by_direction_mₑ": {"in the ab plane": "over 50", "along c": "over 50"}, "electron_density_of_states_mass_mₑ": 34, "effective_density_of_conduction_states_at_300_K_per_cm3": 5e+21, "distance_to_the_next_conduction_band_of_its_spin_eV": 0.84, "hole_mass_mₑ": 37, "hole_masses_by_direction_mₑ": {"in the ab plane": 25, "along c": "over 50"}, "hole_density_of_states_mass_mₑ": 16, "effective_density_of_valence_states_at_300_K_per_cm3": 1.6e+21, "distance_to_the_next_valence_band_of_its_spin_eV": 0.12}, "structure": {"cell": {"a": 4.186, "c": 16.465}, "sites": [["Ra", "4e", 0, 0, 0.3516], ["Co", "2a", 0, 0, 0], ["F", "4c", 0, 0.5, 0], ["F", "4d", 0, 0.5, 0.25], ["F", "4e", 0, 0, 0.119]], "relaxed_in": "r²SCAN+U (U = 2.3 eV on Co)", "starting_structure": "a calculated one, made by putting other elements into a structure from the Materials Project or the Crystallography Open Database, with its cell estimated from like compounds, by learned potentials and a fit to DFT's volumes"}, "ground_state": {"method": "r²SCAN+U", "program": "dft", "energy_above_hull_meV_per_atom": 0, "magnetic_order": "antiferromagnetic"}, "notes_on_the_results": {"notes": ["Electrons: 650 mₑ in the ab plane and 8700 along c, with a harmonic mean of 940. Their density-of-states mass, with all bands and valleys, is 34.3 mₑ. At the edge's own wavevector, the next band of its spin lies 1.22 eV higher. Among the states within 0.1 eV of the edge, that vertical distance falls to about 0.84 eV.", "Holes: 24.8 mₑ in the ab plane and 1800 along c, with a harmonic mean of 36.9. Their density-of-states mass, with all bands and valleys, is 15.9 mₑ. At the edge's own wavevector, the next band of its spin lies 0.19 eV lower. Among the states within 0.1 eV of the edge, that vertical distance falls to about 0.12 eV.", "The magnetic cell is twice as large as the crystal's primitive cell. That folds the bands, so the next band can be the same one, brought from another wavevector."], "on_the_method": {"known_error": "We have no test on magnets or on bands as narrow as its electrons' and holes', whose masses depend strongly on the functional and the U, and whose real carriers often hop as small polarons."}}, "run_times": {"this_property": ["r²SCAN+U single point with band energies, 4 runs (18 atoms, 150 k-points, spin-polarised): from 35 s (bands at 57 k-points) to 2.5 min (bands at 320 k-points) on 16 vCPUs, summing to 5.3 min.", "BoltzTraP2, band interpolation and Boltzmann transport (18 atoms, 6 bands, 80 irreducible k-points): 3 s on 4 vCPUs (Intel Xeon).", "Together these used 85 vCPU-minutes."]}}